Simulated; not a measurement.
{"material": "amorphous SiO₂/largely crystalline HfO₂ with an oxide layer of 50% Li and 50% Lu", "family": "dipole layers between amorphous silica and largely crystalline hafnia", "design": {"dopant": "Li", "codopant": "Lu", "share": 50}, "added_cations_1e14_per_cm2": {"Li": 3.63, "Lu": 3.63}, "method": "Learned potentials made this structure. NEP89 quenched the two films, and PET-MAD relaxed them, and then, with every mass set to 25 u, melted the middle of the stack at 5000 K, held it at 3200 K for 4.5 ps, cooled it to 1400 K in 9 ps and then to 100 K, and relaxed it. r²SCAN at 500 eV (PAW, Γ point, dipole correction) then relaxed it for up to 12 steps, towards 0.12 eV/Å. Atoms tagged 0 stayed where the potentials put them, and those tagged 2 moved as one body. The undoped stacks' and crystalline oxides' values were calculated beforehand in the DFT code, with the same PAW files. A threshold shift is the vacuum step of a blank, which is the same stack with a layer of HfO₂, less this stack's.", "check_against_measurements": "This method missed its check: for six elements, differences between mean shifts were 0.32 V off, where 0.25 was allowed and predicting no change gives 0.44. That supports a large change's direction, and not its size. The other quantities are unchecked. No measured shift was compared for Li. No measured shift was compared for Lu.", "limits": "There is no silicon channel, gate metal or fixed charge, and the layer was put at the interface by hand. The potentials have no explicit long-range electrostatics. PET-MAD's energies favour large dipoles more than r²SCAN's do, so it probably exaggerates differences between layers. The slab's free faces can set its gap. The melt's height is fixed by an assumed volume for each oxide, which the added thickness mostly repeats.", "note": "This is one small glass. Its step scatters from glass to glass by 0.6 to 1.2 V, depending on the layer, so only the mean of many is a prediction. A state's shares are as the DFT code divides it among the atoms, and another division would give other shares.", "zero_of_the_shifts": "The blank only adds HfO₂ to HfO₂, which should shift nothing, yet its vacuum step lies 0.26 ± 0.05 V from that of the stack with no layer, for an unknown cause. So the zero of these shifts is unsure by about that much, and those from the blank were mostly more negative than the measured ones.", "threshold_shift_of_all_cells_V": {"mean": -0.632, "standard_error": 0.084, "cells": 128, "mean_from_the_stack_with_no_layer": -0.367}, "r2SCAN": {"vacuum_step_hafnia_less_silica_eV": -1.751, "slab_gap_eV": 3.414, "highest_filled_state_shares": {"O": 0.93, "Si": 0.05, "Hf": 0.0, "Li": 0.01, "Lu": 0.0}, "lowest_empty_state_shares": {"O": 0.4, "Si": 0.0, "Hf": 0.6, "Li": 0.0, "Lu": 0.0}, "threshold_shift_V": 0.58, "largest_force_left_eV_per_angstrom": 0.237, "dopants": {"Li": {"effective_coordination_number": 2.79, "oxygen_bond_angstrom": 1.948, "share_of_its_oxygens_on_Si": 0.67, "share_of_its_oxygens_on_Hf": 0.33}, "Lu": {"effective_coordination_number": 4.6, "oxygen_bond_angstrom": 2.162, "share_of_its_oxygens_on_Si": 0.53, "share_of_its_oxygens_on_Hf": 0.65}}, "Si_O_Si_bridges": 37, "oxygens_on_one_Si": 22, "O_O_bonds": 0}, "structure_from_the_learned_potentials": {"cell_angstrom": [10.5, 10.5, 28.0], "elements": "O O O O O Si Si O O O O O O O Si O O Si O O O Si Si Si Si O O Si O O O Si O Si O O O O O O O Si O O O Si O Si O O Si Si O O Si O Si O O Si Si O O O Si O Si O O Si O Si Hf Hf Hf Hf Hf O O O O Hf O O Hf O Hf Hf Hf O O O O Hf O Hf O O O O O O O O O O O O O O O Hf Hf O Hf O Hf O O O Hf O Hf O O O O Hf O Hf O Hf Hf Hf O O O O O O O O O Hf O O Li O Li Li O Lu O Li O O Lu O Lu Lu", "tags": "1110111100111110000111101000101100000110110110000100000100101100011000012121212121222121221112221112222122112112122122121111221111112122122122111111111111111111", "positions_angstrom": [[8.557, 8.942, 13.397], [6.819, 9.289, 11.518], [2.146, 4.637, 9.914], [6.349, 4.383, 5.67], [6.92, 9.151, 8.93], [7.001, 8.804, 13.082], [2.638, 7.338, 12.063], [6.419, 7.268, 13.032], [3.03, 7.819, 6.023], [0.044, 4.913, 8.401], [0.087, 0.464, 9.613], [8.483, 4.783, 17.247], [7.902, 0.796, 10.307], [5.379, 5.144, 14.324], [7.745, 9.674, 17.904], [4.617, 9.996, 6.191], [5.6, 1.878, 5.677], [1.66, 4.864, 8.457], [2.139, 3.711, 7.425], [2.616, 8.151, 10.625], [7.854, 5.115, 13.284], [8.749, 3.747, 13.282], [2.524, 9.097, 9.336], [7.954, 4.515, 5.935], [6.722, 6.006, 14.028], [3.749, 8.804, 8.372], [10.024, 2.492, 7.356], [2.183, 3.877, 5.804], [6.692, 3.022, 9.664], [4.959, 3.397, 7.75], [1.038, 10.439, 12.083], [7.947, 2.406, 10.523], [3.728, 3.622, 5.374], [8.817, 10.15, 6.071], [9.662, 0.844, 5.339], [1.021, 2.878, 5.209], [1.15, 9.013, 8.369], [1.052, 6.858, 12.215], [6.378, 6.537, 9.263], [2.187, 6.271, 7.862], [2.973, 8.29, 13.338], [2.656, 1.247, 16.425], [5.723, 0.973, 8.149], [9.218, 8.93, 10.066], [2.586, 0.105, 9.965], [6.803, 7.678, 8.222], [1.872, 5.429, 5.395], [10.202, 9.527, 8.853], [5.679, 7.827, 7.053], [2.693, 2.494, 15.35], [5.149, 3.364, 6.122], [10.038, 2.383, 5.728], [9.385, 9.998, 7.572], [8.171, 4.303, 7.55], [5.798, 0.552, 6.567], [4.316, 2.149, 10.154], [9.48, 3.697, 8.298], [8.848, 3.365, 5.188], [1.486, 2.231, 11.317], [4.233, 8.568, 6.858], [7.692, 9.691, 10.225], [9.199, 3.137, 9.775], [7.244, 10.468, 6.188], [8.555, 5.945, 5.418], [9.135, 7.288, 6.137], [6.089, 9.691, 14.101], [5.303, 2.324, 8.988], [8.223, 7.359, 7.496], [0.26, 7.228, 6.315], [1.817, 6.752, 6.351], [8.934, 8.699, 5.336], [1.245, 0.764, 10.684], [0.936, 1.182, 22.375], [4.886, 4.493, 18.641], [3.53, 2.932, 21.29], [2.282, 8.311, 15.239], [8.779, 6.432, 21.267], [3.806, 2.814, 19.209], [2.414, 4.68, 20.995], [6.627, 8.521, 18.155], [7.659, 4.683, 20.982], [3.615, 4.522, 14.86], [4.901, 2.936, 22.764], [7.343, 9.926, 22.8], [6.195, 1.18, 22.386], [9.36, 1.431, 16.866], [3.531, 6.434, 21.288], [10.001, 4.799, 18.617], [8.777, 9.932, 21.266], [2.088, 2.929, 22.812], [8.65, 3.124, 14.796], [1.049, 7.669, 16.881], [8.821, 8.653, 17.131], [6.196, 4.682, 22.384], [10.146, 2.931, 22.742], [0.94, 4.679, 22.377], [3.788, 4.637, 16.965], [10.328, 3.981, 13.07], [2.475, 6.106, 15.222], [4.94, 1.188, 20.805], [4.941, 8.182, 20.804], [7.344, 6.432, 22.798], [2.086, 6.432, 22.804], [4.186, 9.922, 19.104], [7.66, 8.181, 20.98], [10.188, 1.185, 20.786], [4.191, 1.203, 16.957], [9.449, 2.913, 19.149], [10.188, 8.186, 20.787], [6.004, 6.142, 18.23], [1.432, 1.596, 17.395], [6.197, 8.179, 22.382], [10.493, 8.141, 18.546], [7.344, 2.933, 22.8], [0.94, 8.183, 22.375], [0.937, 6.339, 18.977], [3.529, 9.935, 21.287], [4.9, 9.935, 22.759], [8.923, 6.608, 19.046], [2.085, 9.932, 22.808], [4.889, 0.588, 14.75], [2.83, 10.347, 15.544], [5.104, 1.272, 18.71], [8.756, 10.116, 19.123], [10.147, 6.433, 22.742], [4.9, 6.433, 22.764], [6.202, 3.021, 18.251], [4.712, 8.02, 18.586], [0.516, 1.288, 14.469], [7.67, 6.654, 17.321], [2.672, 3.681, 13.283], [2.25, 6.081, 17.418], [8.777, 2.932, 21.267], [10.352, 1.077, 18.608], [2.412, 1.184, 20.992], [10.188, 4.68, 20.789], [6.839, 0.484, 17.54], [2.415, 8.185, 20.994], [4.938, 4.686, 20.804], [3.615, 6.309, 19.134], [10.144, 9.938, 22.741], [7.659, 1.181, 20.989], [0.55, 8.875, 14.62], [1.992, 1.718, 13.264], [3.526, 6.031, 11.944], [3.835, 0.934, 13.131], [6.574, 4.785, 8.732], [0.853, 9.86, 18.786], [5.176, 6.378, 10.85], [9.965, 10.3, 15.151], [0.848, 4.495, 17.144], [7.471, 2.548, 16.53], [7.24, 6.632, 15.425], [4.108, 0.774, 11.205], [8.075, 2.797, 12.086], [5.974, 2.101, 15.107], [0.103, 2.874, 15.705], [3.628, 7.812, 16.958], [10.481, 8.679, 12.686], [1.541, 4.688, 11.838]]}, "structure_after_r2SCAN": {"cell_angstrom": [10.5, 10.5, 28.0], "elements": "O O O O O Si Si O O O O O O O Si O O Si O O O Si Si Si Si O O Si O O O Si O Si O O O O O O O Si O O O Si O Si O O Si Si O O Si O Si O O Si Si O O O Si O Si O O Si O Si Hf Hf Hf Hf Hf O O O O Hf O O Hf O Hf Hf Hf O O O O Hf O Hf O O O O O O O O O O O O O O O Hf Hf O Hf O Hf O O O Hf O Hf O O O O Hf O Hf O Hf Hf Hf O O O O O O O O O Hf O O Li O Li Li O Lu O Li O O Lu O Lu Lu", "tags": "1110111100111110000111101000101100000110110110000100000100101100011000012121212121222121221112221112222122112112122122121111221111112122122122111111111111111111", "positions_angstrom": [[8.627, 8.468, 13.213], [6.841, 9.183, 11.495], [2.137, 4.557, 9.896], [6.349, 4.383, 5.67], [6.903, 9.147, 8.909], [7.06, 8.506, 12.98], [2.65, 7.082, 11.951], [6.395, 6.993, 12.874], [3.03, 7.819, 6.023], [0.044, 4.913, 8.401], [0.095, 0.44, 9.646], [8.82, 4.298, 16.999], [7.893, 0.715, 10.23], [5.494, 4.781, 14.11], [7.986, 9.127, 17.781], [4.617, 9.996, 6.191], [5.6, 1.878, 5.677], [1.66, 4.864, 8.457], [2.139, 3.711, 7.425], [2.55, 7.985, 10.569], [7.926, 4.926, 13.075], [8.742, 3.533, 13.192], [2.51, 9.006, 9.332], [7.954, 4.515, 5.935], [6.767, 5.738, 13.86], [3.749, 8.804, 8.372], [10.024, 2.492, 7.356], [2.183, 3.877, 5.804], [6.688, 2.983, 9.654], [4.959, 3.397, 7.75], [1.082, 10.3, 12.095], [7.949, 2.313, 10.444], [3.728, 3.622, 5.374], [8.817, 10.15, 6.071], [9.662, 0.844, 5.339], [1.021, 2.878, 5.209], [1.15, 9.013, 8.369], [1.076, 6.577, 12.15], [6.401, 6.534, 9.269], [2.187, 6.271, 7.862], [2.944, 8.007, 13.255], [2.916, 0.81, 16.345], [5.723, 0.973, 8.149], [9.225, 8.876, 10.03], [2.608, -0.01, 10.008], [6.803, 7.678, 8.222], [1.872, 5.429, 5.395], [10.202, 9.527, 8.853], [5.679, 7.827, 7.053], [3.277, 1.947, 15.222], [5.149, 3.364, 6.122], [10.038, 2.383, 5.728], [9.385, 9.998, 7.572], [8.171, 4.303, 7.55], [5.798, 0.552, 6.567], [4.295, 2.115, 10.141], [9.48, 3.697, 8.298], [8.848, 3.365, 5.188], [1.554, 2.1, 11.367], [4.233, 8.568, 6.858], [7.709, 9.612, 10.205], [9.2, 3.101, 9.76], [7.244, 10.468, 6.188], [8.555, 5.945, 5.418], [9.135, 7.288, 6.137], [6.236, 9.329, 14.108], [5.286, 2.315, 8.981], [8.223, 7.359, 7.496], [0.26, 7.228, 6.315], [1.817, 6.752, 6.351], [8.934, 8.699, 5.336], [1.271, 0.659, 10.706], [1.207, 0.636, 22.236], [5.125, 3.98, 18.52], [3.802, 2.387, 21.151], [2.368, 7.945, 15.181], [9.05, 5.887, 21.128], [4.08, 2.279, 19.076], [2.685, 4.135, 20.855], [6.849, 7.997, 18.03], [7.93, 4.138, 20.843], [3.832, 4.102, 14.82], [5.173, 2.391, 22.624], [7.615, 9.381, 22.661], [6.467, 0.635, 22.247], [9.665, 1.009, 16.672], [3.803, 5.888, 21.148], [10.256, 4.297, 18.48], [9.048, 9.386, 21.127], [2.359, 2.384, 22.672], [8.598, 2.844, 14.654], [1.179, 7.138, 16.736], [9.023, 8.083, 16.996], [6.467, 4.136, 22.244], [10.417, 2.386, 22.603], [1.211, 4.134, 22.238], [3.992, 4.164, 16.875], [10.345, 3.808, 13.182], [2.684, 5.684, 15.148], [5.212, 0.643, 20.665], [5.212, 7.637, 20.664], [7.616, 5.887, 22.658], [2.358, 5.887, 22.664], [4.438, 9.394, 19.019], [7.931, 7.636, 20.84], [10.459, 0.64, 20.646], [4.447, 0.564, 16.882], [9.662, 2.408, 19.005], [10.46, 7.64, 20.648], [6.246, 5.602, 18.035], [1.796, 1.19, 17.401], [6.469, 7.634, 22.242], [10.678, 7.657, 18.417], [7.615, 2.388, 22.66], [1.211, 7.638, 22.235], [1.166, 5.853, 18.864], [3.8, 9.39, 21.147], [5.171, 9.39, 22.619], [9.132, 6.047, 18.909], [2.356, 9.387, 22.668], [5.038, 0.282, 14.657], [2.95, 9.941, 15.407], [5.382, 0.742, 18.589], [9.032, 9.533, 18.978], [10.418, 5.888, 22.602], [5.171, 5.888, 22.624], [6.453, 2.526, 18.138], [4.939, 7.518, 18.456], [0.822, 1.21, 14.533], [7.9, 6.145, 17.143], [2.662, 3.382, 13.366], [2.477, 5.638, 17.307], [9.048, 2.387, 21.128], [10.633, 0.631, 18.395], [2.684, 0.639, 20.853], [10.46, 4.135, 20.65], [7.131, -0.025, 17.455], [2.686, 7.64, 20.854], [5.21, 4.141, 20.665], [3.87, 5.796, 19.008], [10.415, 9.392, 22.601], [7.931, 0.636, 20.849], [0.64, 8.652, 14.648], [2.246, 1.384, 13.228], [3.58, 5.81, 11.832], [4.078, 0.616, 12.962], [6.561, 4.78, 8.724], [1.07, 9.361, 18.54], [5.31, 6.301, 10.917], [10.387, 10.28, 15.274], [1.096, 4.036, 17.0], [7.726, 2.034, 16.458], [7.308, 6.266, 15.286], [4.277, 0.591, 11.038], [8.127, 2.575, 12.023], [6.176, 1.722, 15.082], [0.12, 2.951, 15.329], [3.77, 7.401, 16.884], [10.606, 8.447, 12.693], [1.62, 4.41, 11.837]]}, "run_times": ["melt and quench of 2 cells with the learned potential PET-MAD, 64 runs (160 atoms): 1,886 to 5,383 s each on 4 vCPUs (AMD EPYC, Intel Xeon).", "r²SCAN relaxation, 128 runs (160 atoms): 102 to 1,441 s each on 16 vCPUs (AMD EPYC, Intel Xeon).", "HSE06 single point, 4 runs (160 atoms): 375 to 519 s each on 16 vCPUs (AMD EPYC)."]}